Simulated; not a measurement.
{"material": "amorphous Hf₆₀Y₃₄Nb₆ oxide", "nominal_atomic_percent": {"Hf": 20.98, "Nb": 2.1, "O": 65.03, "Y": 11.89}, "how_its_cells_were_made": "The learned potential PET-MAD-S 1.6 cooled 6 melts of about 100 atoms (starting temperature 4200 to 4500 K) at 93 to 300 K/ps, with its pressure corrected to DFT's, to 45% of their starting temperature, and then to 300 K in a few ps. VASP, in r²SCAN+rVV10 without spin, then relaxed each glass's atoms and volume at 0 K. Springs kept the hot anions from pairing. So fast a quench leaves more disorder than a real glass has, and the composition may really crystallise or unmix.", "cell": "Number 3 of 6. One cell's values scatter about the glass's.", "atoms_in_the_cell": {"Hf": 21, "Nb": 2, "O": 65, "Y": 12}, "structure": {"method": "A learned potential's quench, last relaxed in r²SCAN+rVV10 by our DFT code.", "cubic_cell_side_angstrom": 10.808, "positions_angstrom": {"Hf": [[3.59, 1.23, 5.97], [7.09, 8.78, 9.53], [4.73, 4.51, 6.25], [3.53, 9.35, 4.39], [2.46, 6.46, 9.64], [5.35, 6.56, 0.67], [7.14, 1.14, 10.64], [6.45, 10.34, 6.03], [8.93, 7.02, 1.85], [7.11, 2.36, 7.5], [9.01, 1.59, 3.13], [1.47, 9.81, 8.93], [4.41, 8.04, 7.18], [1.7, 1.66, 0.4], [4.5, 9.72, 0.57], [5.89, 2.39, 3.92], [10.26, 1.48, 6.53], [1.46, 1.79, 3.7], [9.84, 3.62, 9.45], [7.27, 6.1, 7.65], [4.67, 4.1, 9.49]], "Nb": [[9.72, 8.82, 6.96], [4.19, 1.04, 8.96]], "O": [[9.35, 5.04, 0.35], [5.93, 0.35, 1.28], [0.36, 3.06, 0.06], [0.91, 5.3, 8.84], [8.17, 8.08, 3.32], [8.46, 9.43, 5.7], [4.54, 6.55, 2.49], [1.25, 2.2, 5.79], [10.71, 10.46, 7.32], [9.71, 5.61, 3.0], [3.66, 5.3, 0.02], [5.38, 0.92, 7.33], [8.33, 2.02, 1.18], [0.24, 8.26, 8.39], [8.98, 10.49, 2.34], [7.91, 0.61, 7.1], [3.72, 7.85, 0.14], [8.79, 2.88, 6.35], [0.91, 0.61, 2.0], [5.79, 8.86, 4.51], [6.0, 2.85, 5.88], [3.74, 2.89, 7.39], [6.1, 4.76, 10.7], [1.23, 8.91, 10.68], [3.11, 0.06, 10.4], [10.56, 2.98, 3.36], [1.69, 8.57, 3.79], [6.09, 7.03, 9.25], [3.61, 5.4, 8.23], [0.53, 0.49, 9.98], [8.86, 5.16, 8.47], [4.17, 9.85, 6.33], [2.36, 0.17, 4.68], [8.75, 8.0, 10.8], [5.78, 2.23, 9.45], [0.07, 2.66, 8.07], [6.17, 4.36, 7.94], [1.07, 6.32, 0.32], [5.44, 3.19, 2.15], [2.95, 4.93, 5.5], [6.21, 8.54, 0.67], [2.16, 2.93, 2.06], [2.73, 0.47, 7.88], [3.33, 2.52, 10.01], [7.82, 3.25, 3.54], [3.38, 7.64, 5.52], [10.31, 0.71, 4.54], [10.65, 7.95, 5.66], [10.55, 8.26, 2.01], [5.5, 6.43, 6.46], [8.26, 2.46, 9.31], [7.04, 6.18, 1.94], [8.24, 10.44, 10.09], [1.85, 5.78, 2.9], [5.44, 4.67, 4.34], [3.87, 9.49, 2.4], [7.37, 0.79, 4.09], [5.05, 0.55, 4.65], [3.55, 2.56, 4.35], [2.92, 8.22, 8.49], [6.27, 8.95, 7.52], [8.48, 7.84, 8.15], [7.9, 6.02, 5.75], [5.53, 10.42, 9.62], [0.26, 5.09, 5.88]], "Y": [[10.15, 9.96, 0.53], [7.43, 4.08, 1.47], [10.08, 6.69, 9.59], [10.26, 9.33, 3.88], [0.42, 4.57, 1.72], [1.55, 6.54, 4.92], [6.87, 9.82, 2.79], [3.68, 4.48, 2.97], [2.0, 7.78, 1.75], [1.64, 4.02, 7.16], [6.34, 6.72, 4.17], [9.29, 4.55, 4.91]]}}, "density": {"method": "The volume that VASP's r²SCAN+rVV10 gave after the learned potential's quench.", "known_error": "It was 4% from the measured density (root mean square) in 45 oxide glasses and dense films.", "g_per_cm3": 7.95}, "thermal_conductivity": {"method": "Calculated by the harmonic theory of Allen and Feldman, in r²SCAN+rVV10 without spin, by our plane-wave PAW DFT code. That relaxed the cell's atoms again at its volume, to 0.003 eV/Å, and found its force constants by perturbation theory, at 500 eV and Γ. They were interpolated to 4×4×4 wavevectors, with the long-ranged forces of the Born charges. A mode's diffusivity sums its couplings to the others by the heat flux, and we gave that sum's delta function a Gaussian's standard deviation of 1.1 meV, which is four spacings of the lower half of the modes. The modes have Bose–Einstein statistics, and the structure is frozen at every temperature. Anharmonicity, the long free paths of sound waves, any electrons' heat and a film's interfaces are left out.", "known_error": "It usually reads low, and it failed its check on films. For about 55 bulk oxide glasses at room temperature, it gave a median 0.8 of the measured value, and 0.65 to 1.1 for eight in ten. About a quarter of those were measured as diffusivities, which we multiplied by our own heat capacities. For 19 oxide and nitride films the median was 0.8 too, but that range was 0.5 to 1.6, and it predicted the changes between one laboratory's films no better than assuming none. In–Zn and In–Ga–Zn oxides read 0.45 to 0.75, and no oxide of Hf or Zr could be checked. Other temperatures are nearly unchecked, and the cold values can be much lower still, as Si₃N₄'s was at 100 K.", "cautions": ["Some of these results are doubtful; see the notes after them."], "at_300_k_w_per_m_k": 0.861, "along_x_y_and_z_at_300_k_w_per_m_k": [0.826, 0.892, 0.866], "by_temperature_w_per_m_k": {"100 K": 0.435, "150 K": 0.596, "200 K": 0.716, "250 K": 0.801, "300 K": 0.861, "400 K": 0.936, "500 K": 0.976, "600 K": 1.0}, "notes_on_the_results": {"cautions": ["In this cell, some interpolated modes away from Γ are imaginary, and are left out."]}}, "dielectric_response": {"method": "Perturbation theory in r²SCAN+rVV10 by our DFT code, on a shifted 2×2×2 mesh, with the ions' part from the harmonic modes at Γ. One soft mode can dominate that part in a cell.", "known_error": "These weren't themselves checked against measurements. In 356 oxide cells both constants were a median 2% above those of a method in VASP, whose static constant erred by about 25% against measured oxides. That one was 1.6 to 1.8 times too high for five of nine films with much La or Zr, and only 0.4 to 0.6 of the four highest measured constants, those of Nb₂O₅, SrTa₂O₆, LaLuO₃ and a bismuth borate.", "electronic_dielectric_constant": 4.33, "static_dielectric_constant": 21.3, "mean_born_charges_e": {"Hf": 4.9, "Nb": 5.49, "O": -2.47, "Y": 3.88}}, "notes_on_the_results": {"remarks": ["1 of the 6 melts showed Bragg peaks at first, and ended amorphous only when cooled again, faster."]}, "run_times": ["r²SCAN+rVV10 relaxation, perturbation theory with a field and Allen–Feldman sums in our DFT code (100 atoms): 828 s on 16 vCPUs (AMD EPYC)."]}